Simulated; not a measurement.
{"formula": "CaLa4Y", "space_group": "P4/mmm", "property": "relaxed structure and formation energy", "method": {"name": "r²SCAN", "program": "dft", "known_error": "On alloys and other crystals with few anions or none in our tests, it missed measured formation enthalpies by 0.05 eV per atom and volumes by 1.5% on average. Its competing phases and elements may have used any of our builds. Put on one zero, their energies agreed within 0.13 meV per atom in nine of ten, but about one magnetic run in fifty ended in another state."}, "notes": ["A learned potential took the relaxation's first steps, and DFT finished it. No distortion of lower symmetry was looked for, except any that an order of spins or orbitals brings, so the crystal may be unstable against one.", "The hull is built from a list of measured and predicted phases of these elements, in the same method. Most of those were relaxed by a learned potential and then loosely by DFT, which in a few left the potential's cell as it was.", "In our tests the cohesive energies of 22 transition metals missed by 0.4 eV per atom on average, and a compound carries its elements' errors in proportion.", "The states at the Fermi level are averaged over about 0.1 eV.", "A label such as La1 counts that element's sites, in the structure's order.", "The formation energy is relative to fcc Ca, double hcp La and hcp Y (ferromagnetic in r²SCAN, unlike the real metal; the moments lower that metal by about 40 meV per Y atom).", "Our list of phases has no other structure of this formula, so none was compared.", "r²SCAN can give a metal moments that are too large, or that the real one lacks, and can choose the wrong order."], "values": {"formation_energy_eV_per_atom": 0.025, "energy_above_hull_meV_per_atom": 25, "cohesive_energy_eV_per_atom": 3.63, "band_gap_eV": 0.0, "states_at_fermi_level_per_eV_per_atom": 1.08, "unenhanced_sommerfeld_coefficient_mJ_per_K2_per_mol_of_atoms": 2.56, "density_g_per_cm3": 4.96, "volume_Å3_per_atom": 38.21, "magnetic_order": "antiferromagnetic", "kind_of_order_is_decided_in_this_method": true, "net_moment_μB_per_formula_unit": 0.0, "dimensions_of_bonding": 3, "is_polar": false, "nearest_neighbours_Å": {"La–La": 3.67, "La–Y": 3.73, "Ca–Ca": 3.77}, "neighbours": {"Ca": "4 Ca at 3.77 Å and 8 La at 3.96 Å [cuboctahedron]", "La1": "8 La (4 at 3.67 and 4 at 3.77 Å) and 4 Y at 3.73 Å [cuboctahedron]", "La2": "8 La (4 at 3.67 and 4 at 3.77 Å) and 4 Ca at 3.96 Å [cuboctahedron]", "Y": "8 La at 3.73 Å and 4 Y at 3.77 Å [cuboctahedron]"}, "lowest_mixture_of_other_formulas": [{"formula": "La", "share_of_atoms": 0.667}, {"formula": "Ca", "share_of_atoms": 0.167}, {"formula": "Y", "share_of_atoms": 0.167}], "energy_above_that_mixture_meV_per_atom": 25}, "structure": {"cell": {"a": 3.775, "c": 16.091}, "sites": [["Ca", "1a", 0, 0, 0], ["La", "2g", 0, 0, 0.3384], ["La", "2h", 0.5, 0.5, 0.1819], ["Y", "1d", 0.5, 0.5, 0.5]], "relaxed_in": "r²SCAN", "before_relaxation": {"source": "a calculated one from the Alexandria database", "space_group": "P4/mmm", "cell": {"a": 3.768, "c": 15.671}, "sites": [["Ca", "1a", 0, 0, 0], ["La", "2g", 0, 0, 0.3401], ["La", "2h", 0.5, 0.5, 0.1828], ["Y", "1d", 0.5, 0.5, 0.5]]}}, "run_times": {"relaxation_and_ground_state": ["The learned potential PET-MAD, first guess at the structure, which DFT may not use (6 atoms): 13 s on 4 vCPUs (AMD EPYC).", "r²SCAN single point, 13 runs: from 9 s (6 atoms, 196 k-points, light settings) to 40 s (12 atoms, 98 k-points, spin-polarised, light settings) on 4 vCPUs (AMD EPYC), summing to 5.9 min.", "r²SCAN single point, 5 runs (spin-polarised, light settings): from 17 s (12 atoms, 128 k-points) to 63 s (24 atoms, 64 k-points) on 16 vCPUs (AMD EPYC), summing to 2.4 min.", "r²SCAN relaxation, 4 runs (spin-polarised): from 25 s (6 atoms, 196 k-points, 6 steps) to 44 s (12 atoms, 196 k-points, 4 steps) on 16 vCPUs (AMD EPYC), summing to 2.4 min.", "r²SCAN single point with band energies (12 atoms, 196 k-points, bands at 90 k-points, spin-polarised): 85 s on 16 vCPUs (AMD EPYC).", "Together these used 2.1 vCPU-hours."]}}